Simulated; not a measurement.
{"formula": "K2BaMo2O8", "space_group": "R-3m", "property": "electronic permittivity and Born charges", "method": {"name": "HSE06 perturbation theory, with the ions held, on the structure from r²SCAN", "program": "dft", "known_error": "In our tests of HSE06 on 19 crystals without moments, the electronic permittivity was typically 2% from the measured one, and at worst 35% too low."}, "notes": ["The indices and the reflectance, at normal incidence, hold well below the gap and above the vibrations, and the polarisability is by Clausius and Mossotti's relation. A single permittivity is a mean over directions, and the single index and the reflectance follow from the mean electronic permittivity. The principal indices are listed lowest first, and the birefringence is their spread.", "Tensors have x along a and y in the plane of a and b, and a Born tensor is that of the atom at its site's listed position, with a row for each direction of the field. An element's sites are numbered in the structure's order.", "The remaining notes are on the crystal's structure and ground state.", "In a wide-gap oxide of Ti, V, Nb, Ta, Mo or W, the gap in r²SCAN is typically 0 to 15% below the measured edge of absorption, by our tests."], "caution": "Some of these results are doubtful; see the notes after them.", "structure": {"cell": {"a": 5.999, "c": 21.411}, "sites": [["K", "6c", 0, 0, 0.1963], ["Ba", "3a", 0, 0, 0], ["Mo", "6c", 0, 0, 0.4041], ["O", "6c", 0, 0, 0.3217], ["O", "18h", 0.1613, 0.8387, 0.5694]], "relaxed_in": "r²SCAN", "starting_structure": "a calculated one from the Materials Cloud three-dimensional crystals database, as copied in the data set Massive Atomic Diversity"}, "values": {"electronic_permittivity": 2.87, "refractive_index": 1.69, "principal_refractive_indices": [1.66, 1.709, 1.709], "birefringence": 0.049, "reflectance_below_the_gap": 0.066, "electronic_polarisability_Å3_per_formula_unit": 20.4, "electronic_permittivity_tensor": [[2.92, 0, 0], [0, 2.92, 0], [0, 0, 2.76]], "born_charges_e": [{"site": "K", "mean": 1.36, "tensor": [[1.25, 0, 0], [0, 1.25, 0], [0, 0, 1.59]]}, {"site": "Ba", "mean": 2.73, "tensor": [[2.99, 0, 0], [0, 2.99, 0], [0, 0, 2.21]]}, {"site": "Mo", "mean": 3.59, "tensor": [[3.71, 0, 0], [0, 3.71, 0], [0, 0, 3.35]]}, {"site": "O1", "mean": -1.4, "tensor": [[-0.89, 0, 0], [0, -0.89, 0], [0, 0, -2.4]]}, {"site": "O2", "mean": -1.64, "tensor": [[-2.38, 0.91, 0.3], [0.91, -1.33, -0.18], [0.34, -0.19, -1.21]]}]}, "ground_state": {"method": "r²SCAN", "program": "dft", "energy_above_hull_meV_per_atom": 0, "magnetic_order": "none"}, "notes_on_the_results": {"notes": ["The structure's stability wasn't tested in HSE06. In r²SCAN a vibration at Γ is imaginary, at 28i cm⁻¹."]}, "run_times": {"this_property": ["HSE06 single point (13 atoms, 16 k-points): 7 s on 16 vCPUs (Intel Xeon).", "HSE06 DFPT permittivity and Born charges with their ground state (13 atoms, 16 k-points, further k-points of its own for the field's response): 24 s on 16 vCPUs (AMD EPYC).", "Together these used 8.3 vCPU-minutes."]}}